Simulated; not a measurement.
{"formula": "ScAl3", "space_group": "Pm-3m", "property": "the elastic constants, and the bulk, shear and Young's moduli", "method": {"name": "small strains, starting from the crystal as relaxed in optB86b-vdW", "program": "VASP 6.6.1", "run_in": "optB86b-vdW", "as_run": ["VASP strained the relaxed crystal, in optB86b-vdW."], "in_general": "The cell is strained slightly along each independent direction, its atoms are relaxed, and the elastic constants are read from the stresses, in the ground state's own method and magnetic order. The moduli are Hill's means for a dense polycrystal at 0 K. They say how a perfect crystal gives at first, and nothing of when it yields or breaks. Our DFT code, VASP or ABINIT gives the forces and stresses, and our own scripts fit the constants to them. Outside our DFT code they also relax the atoms, and they correct VASP's stress for its cutoff."}, "notes": ["VASP strained the relaxed crystal, in optB86b-vdW."], "values": {"bulk_modulus_in_GPa": 89, "shear_modulus_in_GPa": 71, "Young's_modulus_in_GPa": 168}, "structure": {"cell": {"a": 4.09}, "sites": [["Sc", "1a", 0, 0, 0], ["Al", "3c", 0, 0.5, 0.5]], "relaxed_in": "optB86b-vdW", "starting_structure": "a calculated one from the Materials Project"}, "notes_on_the_results": {"notes": ["Elastic constants in GPa (atoms relaxed under strains of about 2%): C₁₁ = 184, C₁₂ = 40.8, C₄₄ = 70.9.", "A polycrystal, by Hill's mean: bulk modulus 88.6 GPa, shear modulus 71.2 GPa, Young's modulus 168 GPa, Poisson's ratio 0.18."]}, "run_times": {"this_calculation": ["The learned potential PET-OMat, finite-difference Hessian to precondition DFT's relaxation, 2 runs (4 atoms): 1 to 2 s each on 4 vCPUs (AMD EPYC).", "VASP, optB86b-vdW relaxation in a fixed cell for the elastic constants, 2 runs (4 atoms, 18×18×18 k-mesh, 1 step): 2.0 to 2.5 min each on 16 vCPUs.", "Together these used 72 vCPU-minutes."]}}